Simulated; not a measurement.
{"series": "Permittivity and gap: rutile TiO₂ with 3 M for Ti and 1 interstitial M in 16 formula units, in the lowest arrangement found, stress-free", "what_changes": "M", "about": "These values are gathered from the members' own records, and the series may have further members that aren't given here. A pair of members is compared in the methods that have both. The methods disagree on it if two put it in opposite orders, each by more than any stated margin, and it's otherwise too close to tell if one is within that margin. Signs are counted likewise. A percentage is null where the mean size is within the margin. Agreement between methods doesn't show that they're right.", "quantities": [{"quantity": "1000 over the mean static permittivity", "methods_and_checks": ["DFT in VASP at 0 K, in small ordered cells, from structures that the learned potential PET-MAD proposed. Each functional has its own relaxations. A ferroelectric cell's permittivity is that of one frozen domain. So a dopant or strain that makes it more polar can lower it here, and yet raise it at room temperature, by bringing the Curie point nearer. No such permittivity has a check against measurements. Of the checks against measurements that bear on such cells, r²SCAN+rVV10 passed 1 and missed 3, as the members' records say. It missed the check of changes with doping and alloying. A doped cell is one arrangement in one shape of cell, either of which can decide the sign of a change. Undoped rutile TiO₂ is much too soft here. Its permittivity in r²SCAN+rVV10 is about 270 along a and 440 along c, against a measured 90 and 167 at room temperature, and 115 and 251 at 4 K (Samara and Peercy). So it probably turns polar too readily with strain or dopants. In PBEsol even the stress-free crystal distorts, by its vibration at (½, ½, ¼), which the real one doesn't."], "members": [{"member": "B", "note": "As the cell repeats, its added B atoms form endless rows of sites under 4.7 Å apart, with the arrangement that is lowest in r²SCAN+rVV10 and PBEsol. By formal charges, its ions' shifts give a polarisation in µC/cm² of 18.1 in r²SCAN+rVV10, 18.7 in PBEsol and 8 in the LDA. The rutile cell ends in another form in the LDA than in r²SCAN+rVV10 and PBEsol, so their values are for different structures, in which some distances differ by about 0.8 Å or more, even at one volume. Its own record lists a doubt.", "r²SCAN+rVV10": 15.7, "PBEsol": 12.9, "LDA": 14.9}, {"member": "Ga", "note": "As the cell repeats, its added Ga atoms form endless rows of sites under 4.7 Å apart. By formal charges, its ions' shifts give a polarisation in µC/cm² of 3.1 in r²SCAN+rVV10, 3.4 in PBEsol and 2.9 in the LDA. Its own record lists a doubt.", "r²SCAN+rVV10": 21.9, "PBEsol": 20.6, "LDA": 22.2}, {"member": "Sc", "note": "As the cell repeats, its added Sc atoms form endless rows of sites under 4.7 Å apart. By formal charges, its ions' shifts give a polarisation in µC/cm² of 3.7 in r²SCAN+rVV10, 3.4 in PBEsol and 3.7 in the LDA. Its own record lists a doubt.", "r²SCAN+rVV10": 19.7, "PBEsol": 18.7, "LDA": 19.7}], "agreement": {"margin": 0.4, "all methods": {"on_each_member's_sign": {"agree": 3, "disagree": 0}, "on_each_pair's_order": {"agree": 3, "disagree": 0}}, "PBEsol against r²SCAN+rVV10": {"on_each_member's_sign": {"agree": 3, "disagree": 0}, "on_each_pair's_order": {"agree": 3, "disagree": 0}, "mean_difference": -1.7, "mean_absolute_difference_as_percent_of_the_mean_size": 8.9, "mean_absolute_difference_in_changes_between_members_as_percent_of_their_mean_size": 29.0}, "LDA against r²SCAN+rVV10": {"on_each_member's_sign": {"agree": 3, "disagree": 0}, "on_each_pair's_order": {"agree": 3, "disagree": 0}, "mean_difference": -0.167, "mean_absolute_difference_as_percent_of_the_mean_size": 1.9, "mean_absolute_difference_in_changes_between_members_as_percent_of_their_mean_size": 17.7}}}, {"quantity": "the permittivity between fields of ±1 MV/cm along the most polarisable axis", "methods_and_checks": ["DFT in VASP at 0 K, in small ordered cells, from structures that the learned potential PET-MAD proposed. Each functional has its own relaxations. Of the checks against measurements that bear on such cells, r²SCAN+rVV10 passed none and missed 1, as the members' records say. A doped cell is one arrangement in one shape of cell, either of which can decide the sign of a change."], "members": [{"member": "B", "note": "As the cell repeats, its added B atoms form endless rows of sites under 4.7 Å apart, with the arrangement that is lowest in r²SCAN+rVV10 and PBEsol. The rutile cell ends in another form in the LDA than in r²SCAN+rVV10 and PBEsol, so their values are for different structures, in which some distances differ by about 0.8 Å or more, even at one volume. Its own record lists a doubt.", "r²SCAN+rVV10": 65.3, "PBEsol": 73.4, "LDA": 73.0}, {"member": "Ga", "note": "As the cell repeats, its added Ga atoms form endless rows of sites under 4.7 Å apart. Its own record lists a doubt.", "r²SCAN+rVV10": 52.3, "PBEsol": 55.1, "LDA": 52.2}, {"member": "Sc", "note": "As the cell repeats, its added Sc atoms form endless rows of sites under 4.7 Å apart. Its own record lists a doubt.", "r²SCAN+rVV10": 57.5, "PBEsol": 60.8, "LDA": 58.6}], "agreement": {"margin": 2.0, "all methods": {"on_each_member's_sign": {"agree": 3, "disagree": 0}, "on_each_pair's_order": {"agree": 3, "disagree": 0}}, "PBEsol against r²SCAN+rVV10": {"on_each_member's_sign": {"agree": 3, "disagree": 0}, "on_each_pair's_order": {"agree": 3, "disagree": 0}, "mean_difference": 4.73, "mean_absolute_difference_as_percent_of_the_mean_size": 8.1, "mean_absolute_difference_in_changes_between_members_as_percent_of_their_mean_size": 40.8}, "LDA against r²SCAN+rVV10": {"on_each_member's_sign": {"agree": 3, "disagree": 0}, "on_each_pair's_order": {"agree": 3, "disagree": 0}, "mean_difference": 2.9, "mean_absolute_difference_as_percent_of_the_mean_size": 5.1, "mean_absolute_difference_in_changes_between_members_as_percent_of_their_mean_size": 60.0}}}, {"quantity": "the gap, in eV", "methods_and_checks": ["DFT in VASP at 0 K, in small ordered cells, from structures that the learned potential PET-MAD proposed. Each functional has its own relaxations, but for the hybrids and any G₀W₀, which are on the r²SCAN+rVV10 structures. Of the checks against measurements that bear on such cells, HSE06 passed 1 and missed none, as the members' records say. A doped cell is one arrangement in one shape of cell, either of which can decide the sign of a change."], "members": [{"member": "B", "note": "As the cell repeats, its added B atoms form endless rows of sites under 4.7 Å apart, with the arrangement that is lowest in r²SCAN+rVV10 and PBEsol. The rutile cell ends in another form in the LDA than in r²SCAN+rVV10 and PBEsol, so their values are for different structures, in which some distances differ by about 0.8 Å or more, even at one volume. Its own record lists a doubt.", "r²SCAN+rVV10": 2.38, "PBEsol": 2.02, "LDA": 1.9, "HSE06": 3.58, "dielectric-dependent hybrid": 3.44}, {"member": "Ga", "note": "As the cell repeats, its added Ga atoms form endless rows of sites under 4.7 Å apart. Its own record lists a doubt.", "r²SCAN+rVV10": 2.59, "PBEsol": 2.23, "LDA": 2.17, "HSE06": 3.84, "dielectric-dependent hybrid": 3.69}, {"member": "Sc", "note": "As the cell repeats, its added Sc atoms form endless rows of sites under 4.7 Å apart. Its own record lists a doubt.", "r²SCAN+rVV10": 2.77, "PBEsol": 2.43, "LDA": 2.35, "HSE06": 3.97, "dielectric-dependent hybrid": 3.86}], "agreement": {"margin": 0.02, "all methods": {"on_each_member's_sign": {"agree": 3, "disagree": 0}, "on_each_pair's_order": {"agree": 3, "disagree": 0}}, "PBEsol against r²SCAN+rVV10": {"on_each_member's_sign": {"agree": 3, "disagree": 0}, "on_each_pair's_order": {"agree": 3, "disagree": 0}, "mean_difference": -0.353, "mean_absolute_difference_as_percent_of_the_mean_size": 13.7, "mean_absolute_difference_in_changes_between_members_as_percent_of_their_mean_size": 5.1}, "LDA against r²SCAN+rVV10": {"on_each_member's_sign": {"agree": 3, "disagree": 0}, "on_each_pair's_order": {"agree": 3, "disagree": 0}, "mean_difference": -0.44, "mean_absolute_difference_as_percent_of_the_mean_size": 17.1, "mean_absolute_difference_in_changes_between_members_as_percent_of_their_mean_size": 15.4}, "HSE06 against r²SCAN+rVV10": {"on_each_member's_sign": {"agree": 3, "disagree": 0}, "on_each_pair's_order": {"agree": 3, "disagree": 0}, "mean_difference": 1.22, "mean_absolute_difference_as_percent_of_the_mean_size": 47.2, "mean_absolute_difference_in_changes_between_members_as_percent_of_their_mean_size": 12.8}, "dielectric-dependent hybrid against r²SCAN+rVV10": {"on_each_member's_sign": {"agree": 3, "disagree": 0}, "on_each_pair's_order": {"agree": 3, "disagree": 0}, "mean_difference": 1.08, "mean_absolute_difference_as_percent_of_the_mean_size": 42.0, "mean_absolute_difference_in_changes_between_members_as_percent_of_their_mean_size": 10.3}}}]}